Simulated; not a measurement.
{"formula": "SrLa3P4", "space_group": "P2/c", "property": "Bader charges", "method": {"name": "r²SCAN+rVV10, with Bader's analysis of the density", "program": "our DFT code", "known_error": "In our tests on over 100 crystals, our DFT code's and VASP's mean charges of an element differed by 0.01 e in the median, and by about 0.3 e at most, in perchlorates, where our DFT code's match a calculation with all the electrons."}, "notes": ["A Bader charge is not an oxidation state: in a salt it's usually smaller, and in an alloy it also counts how the atoms share the space.", "Our own script averages the atoms' charges, and gives any maximum of the density on a bond between two like atoms of a non-metal or metalloid to those atoms.", "Electrons between the atoms, as in an electride, count as an atom's unless the density has a maximum there."], "structure": {"cell": {"a": 7.441, "b": 8.594, "c": 7.445, "beta": 109.59}, "sites": [["Sr", "2e", 0, 0.1244, 0.25], ["La", "2e", 0, 0.6264, 0.25], ["La", "2f", 0.5, 0.3741, 0.25], ["La", "2f", 0.5, 0.8763, 0.25], ["P", "4g", 0.2513, 0.3806, 0.5064], ["P", "4g", 0.2613, 0.1307, 0.9973]], "relaxed_in": "r²SCAN+rVV10", "starting_structure": "a calculated one from the Alexandria database"}, "values": {"mean_charges_e": {"Sr": 1.43, "La": 1.71, "P": -1.64}, "mean_basin_volumes_Å3": {"Sr": 19.3, "La": 22.5, "P": 34.4}}, "ground_state": {"method": "r²SCAN+rVV10", "program": "our DFT code", "energy_above_hull_meV_per_atom": 94, "magnetic_order": "none"}, "run_times": {"this_property": ["Our DFT code, r²SCAN+rVV10 single point with Bader charges (16 atoms, 192 k-points): 21 s on 16 vCPUs (AMD EPYC)."]}}